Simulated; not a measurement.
{"formula": "Mg2Pd3Ag2", "space_group": "R-3m", "property": "Bader charges", "method": {"name": "r²SCAN, with Bader's analysis of the density", "program": "our DFT code", "known_error": "In our tests on over 100 crystals, our DFT code's and VASP's mean charges of an element differed by 0.01 e in the median, and by about 0.3 e at most, in perchlorates, where our DFT code's match a calculation with all the electrons."}, "notes": ["Sites are numbered by element in the order of the structure's list, and are given only where an element's atoms differ by 0.05 e or more.", "A Bader charge is not an oxidation state: in a salt it's usually smaller, and in an alloy it also counts how the atoms share the space.", "Our own script averages the atoms' charges, and gives any maximum of the density on a bond between two like atoms of a non-metal or metalloid to those atoms.", "Electrons between the atoms, as in an electride, count as an atom's unless the density has a maximum there."], "structure": {"cell": {"a": 4.451, "c": 20.815}, "sites": [["Mg", "6c", 0, 0, 0.3917], ["Pd", "3a", 0, 0, 0], ["Pd", "6c", 0, 0, 0.2635], ["Ag", "6c", 0, 0, 0.1328]], "relaxed_in": "r²SCAN", "starting_structure": "a calculated one from the Alexandria database"}, "values": {"mean_charges_e": {"Mg": 1.58, "Pd": -0.93, "Ag": -0.19}, "charges_of_unlike_sites_e": {"Pd1": -0.77, "Pd2": -1.01}, "mean_basin_volumes_Å3": {"Mg": 5.9, "Pd": 21.7, "Ag": 21.1}}, "ground_state": {"method": "r²SCAN", "program": "our DFT code", "energy_above_hull_meV_per_atom": 94, "magnetic_order": "none"}, "run_times": {"this_property": ["Our DFT code, r²SCAN single point with Bader charges (7 atoms, 864 k-points): 20 s on 4 vCPUs (AMD EPYC)."]}}